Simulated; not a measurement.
{"formula": "Ti2Zn3Ga3", "space_group": "Pmmm", "property": "orbital make-up of the electronic states", "method": {"name": "r²SCAN, with Löwdin's projections of the states", "program": "our DFT code", "known_error": "In our tests on 61 crystals, our DFT code and VASP agreed within 0.05 eV on a centre and 1 point on a share nine times in ten, but another choice of orbitals often changes a share by 10 to 60% of itself, and typically moves a centre by 0.1 eV, or by 0.3 for an early metal's d and 0.7 for a metal's p."}, "notes": ["Our DFT code projects the states on free atoms' orbitals, made orthogonal by Löwdin's method, and our own script averages over energy, so counts and shares are approximate.", "A shell's centre is the mean energy of the middle 80% of its filled states, over all its element's atoms, and its marks are the means around their 10% and 90% points. Its count includes its share of the bonds, so a formally empty shell has one too.", "In our tests against measurement (in arXiv:1505.05245 and arXiv:2007.11150), r²SCAN put the d states of Zn and Cd 1.6 to 3.2 eV too high.", "Energies are from the Fermi level, and states are counted down to −17 eV. A shell may have gaps between its marks, so its centre is a mean and needn't be a level. Weight in a distant band can pull a mark far out, and the centre too.", "Densities of states are of both spins, and are converged to about 5%, except beside narrow peaks and in dips. Those at the Fermi level are averaged over about 0.1 eV, so beside a steep edge they take in its tail.", "The rest of the states lies in shells that aren't named, such as most elements' outer s, or in no orbital, as between the atoms. Most metals' empty p shells aren't projected on, so their neighbours' counts and shares take in part of that weight."], "values": {"filled_shells": {"Ti 3d": {"electrons_per_atom": 3.3, "centre_eV": -1.72, "lower_mark_eV": -5.2, "upper_mark_eV": -0.4}, "Zn 3d": {"electrons_per_atom": 9.9, "centre_eV": -7.67, "lower_mark_eV": -8.1, "upper_mark_eV": -7.2}, "Ga 4s": {"electrons_per_atom": 1.2, "centre_eV": -6.93, "lower_mark_eV": -10.1, "upper_mark_eV": -2.9}, "Ga 4p": {"electrons_per_atom": 2.7, "centre_eV": -3.79, "lower_mark_eV": -8.4, "upper_mark_eV": -1.1}}, "states_at_the_fermi_level_per_eV_per_atom": 0.29, "mean_states_per_eV_per_atom_in_ranges_from_the_fermi_level": {"−1.5 to 0 eV": 0.47, "−0.3 to 0 eV": 0.32, "0 to 0.3 eV": 0.28, "0 to 1.5 eV": 0.44}, "shares_at_the_fermi_level_percent": {"Ti 3d": 71, "Ga 4p": 16, "Zn 3d": 1, "Ga 4s": 1, "the rest": 11}, "states_at_the_fermi_level_per_eV_per_atom_of_its_element": {"Ti 3d": 0.81, "Zn 3d": 0.01, "Ga 4s": 0.01, "Ga 4p": 0.12}}, "structure": {"cell": {"a": 3.844, "b": 3.89, "c": 7.884}, "sites": [["Ti", "2q", 0, 0, 0.2551], ["Zn", "1b", 0.5, 0, 0], ["Zn", "1e", 0, 0.5, 0], ["Zn", "1g", 0, 0.5, 0.5], ["Ga", "1d", 0.5, 0, 0.5], ["Ga", "2t", 0.5, 0.5, 0.2427]], "relaxed_in": "r²SCAN", "starting_structure": "a calculated one from the Alexandria database"}, "ground_state": {"method": "r²SCAN", "program": "our DFT code", "energy_above_hull_meV_per_atom": 0, "magnetic_order": "none"}, "notes_on_the_results": {"notes": ["Within 1.5 eV of the Fermi level the density of states, per eV and atom and averaged over about 0.1 eV, is highest (1.15) at the upper end of that range. Within 1.5 eV of the Fermi level it is lowest (0.22) at +0.65 eV."]}, "run_times": {"this_property": ["Our DFT code, r²SCAN single point with density of states (8 atoms, 405 k-points, 2,601-point k-mesh for the density of states): 19 s on 16 vCPUs (AMD EPYC)."]}}